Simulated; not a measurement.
{"series": "Loss of NEtMe from W(NEtMe)Z5 as a radical, in the gas", "what_changes": "the ligand Z, which stays", "about": "These values are gathered from the members' own records, and the series may have further members that aren't given here. A pair of members is compared in the methods that have both. The methods disagree on it if two put it in opposite orders, each by more than any stated margin, and it's otherwise too close to tell if one is within that margin. Signs are counted likewise. A percentage is null where the mean size is within the margin. Agreement between methods doesn't show that they're right.", "quantities": [{"quantity": "the reaction's enthalpy at 298 K, in kJ/mol", "methods_and_checks": ["Single points, in Gaussian bases, on PBE0-D3(BJ) structures, with shared vibrational and spin–orbit terms. CCSD(T) is in a triple-zeta basis, with MP2's correction to quadruple zeta. A member may never have been made. The check that follows covers only the members that are marked as within it. On 30 measured transition metals' bond enthalpies (nearly all to F, Cl or methyl, and none of them to Zr or Hf), ωB97M-V is off by a mean of 18 kJ/mol (4.8%), and passes the marks that were set beforehand."], "members": [{"member": "WF5(NEtMe) (Z = F)", "note": "ωB97M-V's reaction energy is 32 kJ/mol below CCSD(T)'s 339 (both electronic), so the main value is unsure.", "ωB97M-V": 285.3, "PBE0-D3(BJ)": 293.3, "r²SCAN-D4": 314.4, "ωB97M(2)": 314.6, "CCSD(T)": 317.7}, {"member": "WCl5(NEtMe) (Z = Cl)", "note": "ωB97M-V's reaction energy is 41 kJ/mol below CCSD(T)'s 245 (both electronic), so the main value is unsure. WCl5 has a degenerate ground state, whose spin–orbit lowering (about 13 kJ/mol to first order) is treated only roughly, and may be missed in part or wholly. Every method shares that error.", "ωB97M-V": 182.1, "PBE0-D3(BJ)": 198.4, "r²SCAN-D4": 210.5, "ωB97M(2)": 225.2, "CCSD(T)": 223.1}, {"member": "W(NEtMe)6 (Z = NEtMe, ethylmethylamido)", "ωB97M-V": 184.0, "PBE0-D3(BJ)": 189.0, "r²SCAN-D4": 211.2, "ωB97M(2)": 238.0}], "agreement": {"margin": 4.0, "all methods": {"on_each_member's_sign": {"agree": 3, "disagree": 0}, "on_each_pair's_order": {"agree": 2, "disagree": 1}}, "PBE0-D3(BJ) against ωB97M-V": {"on_each_member's_sign": {"agree": 3, "disagree": 0}, "on_each_pair's_order": {"agree": 2, "disagree": 0, "too_close_to_tell": 1}, "mean_difference": 9.77, "mean_absolute_difference_as_percent_of_the_mean_size": 4.5, "mean_absolute_difference_in_changes_between_members_as_percent_of_their_mean_size": 10.9}, "r²SCAN-D4 against ωB97M-V": {"on_each_member's_sign": {"agree": 3, "disagree": 0}, "on_each_pair's_order": {"agree": 2, "disagree": 0, "too_close_to_tell": 1}, "mean_difference": 28.2, "mean_absolute_difference_as_percent_of_the_mean_size": 13.0, "mean_absolute_difference_in_changes_between_members_as_percent_of_their_mean_size": 1.8}, "ωB97M(2) against ωB97M-V": {"on_each_member's_sign": {"agree": 3, "disagree": 0}, "on_each_pair's_order": {"agree": 2, "disagree": 0, "too_close_to_tell": 1}, "mean_difference": 42.1, "mean_absolute_difference_as_percent_of_the_mean_size": 19.4, "mean_absolute_difference_in_changes_between_members_as_percent_of_their_mean_size": 23.9}, "CCSD(T) against ωB97M-V": {"on_each_member's_sign": {"agree": 2, "disagree": 0}, "on_each_pair's_order": {"agree": 1, "disagree": 0}, "mean_difference": 36.7, "mean_absolute_difference_as_percent_of_the_mean_size": 15.7, "mean_absolute_difference_in_changes_between_members_as_percent_of_their_mean_size": 8.3}}}, {"quantity": "the length of the bond that breaks, in Å", "methods_and_checks": ["Relaxed in PBE0-D3(BJ), in the DFT code. On 33 measured gas-phase bond lengths, PBE0-D3(BJ) is off by a mean of 0.009 Å (0.5%), and passes the marks that were set beforehand."], "members": [{"member": "WF5(NEtMe) (Z = F)", "PBE0-D3(BJ)": 1.917}, {"member": "WCl5(NEtMe) (Z = Cl)", "PBE0-D3(BJ)": 1.932}, {"member": "W(NEtMe)6 (Z = NEtMe, ethylmethylamido)", "PBE0-D3(BJ)": 2.031}]}]}